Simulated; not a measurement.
{"material": "amorphous Ta₃₉Ti₂₉B₂₄Nb₈", "nominal_atomic_percent": {"B": 24.0, "Nb": 8.0, "Ta": 39.0, "Ti": 29.0}, "how_its_cells_were_made": "The learned potential PET-MAD-S 1.6 cooled 6 melts of about 100 atoms (starting temperature 4400 to 4500 K) at 120 K/ps, with its pressure corrected to DFT's, to 45% of their starting temperature, and then to 300 K in a few ps. VASP, in r²SCAN at one k-point, without spin, then relaxed each glass's atoms and volume at 0 K. So fast a quench leaves more disorder than a real glass has, and the composition may really crystallise or unmix.", "cell": "Number 5 of 6. One cell's values scatter about the glass's.", "atoms_in_the_cell": {"B": 24, "Nb": 8, "Ta": 38, "Ti": 29}, "structure": {"method": "A learned potential's quench, relaxed in r²SCAN by VASP.", "cubic_cell_side_angstrom": 11.418, "positions_angstrom": {"B": [[3.67, 3.11, 5.09], [3.57, 1.05, 8.5], [6.33, 8.82, 10.13], [0.71, 8.37, 6.75], [8.11, 3.53, 1.18], [0.77, 5.1, 4.52], [10.94, 8.57, 11.0], [6.5, 10.37, 11.11], [8.61, 9.75, 2.31], [8.09, 2.06, 9.33], [6.52, 11.0, 7.32], [8.16, 2.28, 4.79], [5.55, 8.29, 2.39], [6.61, 4.5, 1.67], [5.29, 4.14, 8.95], [1.36, 0.56, 6.24], [7.66, 6.39, 7.93], [6.57, 5.28, 5.0], [0.04, 9.59, 0.97], [10.22, 9.56, 9.52], [2.65, 9.39, 10.16], [2.43, 5.2, 7.21], [3.24, 8.2, 4.7], [3.92, 11.23, 1.56]], "Nb": [[8.42, 5.75, 0.69], [9.71, 8.01, 7.59], [7.31, 9.11, 3.95], [1.97, 4.74, 0.45], [1.08, 4.38, 8.82], [1.72, 7.94, 0.38], [3.52, 5.51, 9.52], [1.35, 1.46, 8.32]], "Ta": [[8.88, 7.78, 10.1], [4.16, 8.01, 9.25], [9.35, 10.25, 0.28], [3.4, 6.95, 2.53], [6.03, 3.02, 5.64], [0.44, 2.45, 10.73], [2.3, 1.76, 1.3], [10.48, 0.84, 5.63], [10.35, 3.03, 7.78], [5.33, 1.02, 0.19], [8.26, 1.36, 0.21], [6.43, 6.26, 9.81], [6.5, 3.55, 10.91], [11.13, 6.06, 10.98], [5.0, 10.51, 9.05], [7.29, 8.4, 0.85], [2.85, 7.47, 6.86], [8.12, 1.46, 7.02], [10.48, 3.39, 1.62], [4.33, 3.67, 1.26], [0.51, 5.7, 2.3], [1.42, 3.17, 6.01], [10.6, 3.35, 4.4], [1.78, 10.02, 5.19], [0.19, 5.92, 6.51], [10.79, 10.12, 3.22], [4.25, 9.89, 3.52], [3.02, 0.22, 10.66], [9.99, 0.74, 9.45], [7.88, 7.06, 5.68], [2.42, 10.22, 7.93], [0.66, 10.56, 10.35], [1.08, 7.61, 4.09], [2.17, 3.61, 3.26], [4.49, 9.29, 0.47], [3.5, 2.9, 10.15], [5.46, 5.75, 7.06], [8.07, 4.18, 3.5]], "Ti": [[4.22, 1.41, 3.28], [7.41, 3.96, 8.27], [5.08, 4.52, 3.55], [6.63, 8.44, 7.81], [8.97, 0.76, 3.08], [5.23, 7.28, 4.66], [9.98, 6.11, 4.03], [1.92, 10.23, 2.03], [11.16, 10.42, 7.52], [4.76, 9.6, 6.2], [5.83, 1.66, 8.61], [6.55, 0.34, 4.86], [6.67, 2.23, 2.45], [2.97, 5.49, 5.05], [8.61, 4.5, 6.17], [9.71, 5.57, 8.65], [6.5, 10.9, 2.02], [9.4, 3.69, 10.53], [8.36, 10.19, 6.34], [5.27, 6.36, 0.78], [3.75, 3.35, 7.44], [11.19, 0.58, 1.28], [3.64, 0.88, 6.18], [1.09, 1.03, 3.84], [10.04, 7.87, 1.7], [7.87, 10.55, 9.18], [10.33, 8.69, 5.28], [7.07, 6.6, 2.95], [0.85, 7.98, 9.08]]}}, "density": {"method": "The volume that VASP's r²SCAN gave after the learned potential's quench.", "known_error": "Against 31 measured amorphous metals it was 3% high on average, and its root-mean-square error in a change was 9%.", "g_per_cm3": 10.3}, "resistivity": {"method": "Calculated by the Kubo–Greenwood formula, in r²SCAN without spin, by our plane-wave PAW DFT code, at 500 eV on a shifted 3×3×3 mesh. The formula's delta function is broadened to a half-width of 0.1 eV at 1/e of its height. The conductivity is averaged over the axes. The structure is VASP's relaxed one, with no thermal motion, so the temperature enters only by the Fermi function. Spin–orbit coupling, localisation beyond the cell, and a real sample's impurities, voids and surfaces are left out.", "known_error": "It narrowly missed our bar on 93 measured amorphous metals with under 40% of Mn, Fe and Co. It was about 10% low on average, and the root-mean-square error of the logarithm was 26% (32% among films), against 53% for one constant. By a split made afterwards, the 71 that are based on transition metals give 21% against 28%, with 83% of clearly different pairs in the right order, where our bar is 85%. All ten that measure over 300 µΩ cm came out at 0.4 to 0.7 of that. Only one of the 93 held nitrogen, and none was a boride or phosphide of an early transition metal.", "at_300_k_microohm_cm": 175.0, "at_other_broadenings_microohm_cm": {"0.05 eV": 176.0, "0.2 eV": 169.0, "0.4 eV": 160.0}, "notes_on_the_results": {"cautions": ["Among the checked alloys that were calculated at 100 to 200 µΩ cm, one constant did as well as this method (22%), so a small difference from another such alloy may not be real."]}}, "density_of_states": {"method": "Our sums over the same levels, in r²SCAN without spin, by our plane-wave PAW DFT code, each broadened by exp(−x²/s²) with s = 0.15 eV, and counting both spins.", "known_error": "It wasn't checked against measurements. A measured Sommerfeld coefficient is larger than the bare one, by the electrons' coupling to vibrations and spins.", "at_the_fermi_level_per_ev_and_atom": 0.73}, "run_times": ["r²SCAN ground state and Kubo–Greenwood sums in our DFT code (99 atoms): 208 s on 16 vCPUs (AMD EPYC)."]}